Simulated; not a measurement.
{"formula": "C8H10F3N3O3", "space_group": "P-1", "property": "band gap under pressure", "method": {"name": "r²SCAN+rVV10, from cells of slightly less and more volume with the shape and atoms relaxed, at 0 K", "program": "dft", "known_error": "In our tests of r²SCAN on nine mostly stiff crystals without moments, the gap's dE/d ln V was on average 1.0 eV from the measured one and its dE/dP 7 meV per GPa, though a soft crystal's error per GPa can be many times that."}, "notes": ["Its molecules, chains or layers are only weakly bound to one another, so the modulus, and any slope per GPa, is rough.", "The remaining notes are on the crystal's structure and ground state.", "In a crystal of molecules, the gap in r²SCAN+rVV10 was typically 35 to 45% narrower than by G₀W₀ in our tests."], "values": {"gap_slope_with_pressure_meV_per_GPa": -135, "gap_slope_with_log_volume_eV": 1.69, "least_direct_gap_slope_with_log_volume_eV": 1.71, "hydrostatic_bulk_modulus_GPa": 12.5}, "structure": {"cell": {"a": 4.751, "b": 10.64, "c": 10.865, "alpha": 107.39, "beta": 96.93, "gamma": 98.84}, "sites": [["C", "2i", -0.0074, 0.0801, 0.3252], ["C", "2i", 0.0854, 0.6908, 0.9213], ["C", "2i", 0.1221, 0.5416, 0.7149], ["C", "2i", 0.1438, 0.4006, 0.0724], ["C", "2i", 0.2041, 0.8237, 0.0222], ["C", "2i", 0.2204, 0.1906, 0.3058], ["C", "2i", 0.2285, 0.5212, 0.1792], ["C", "2i", 0.4511, 0.2687, 0.7155], ["H", "2i", 0.1126, 0.832, 0.1106], ["H", "2i", 0.1522, 0.9038, 0.9852], ["H", "2i", 0.1917, 0.4293, 0.5403], ["H", "2i", 0.256, 0.3827, -0.0101], ["H", "2i", 0.2505, 0.2199, 0.7342], ["H", "2i", 0.3923, 0.7294, 0.8079], ["H", "2i", 0.388, 0.7945, 0.2894], ["H", "2i", 0.4291, 0.588, 0.6095], ["H", "2i", 0.4394, 0.8403, 0.0463], ["H", "2i", 0.4153, 0.2918, 0.6247], ["O", "2i", 0.278, 0.3001, 0.3969], ["O", "2i", 0.3236, 0.1571, 0.2037], ["O", "2i", 0.4537, 0.6091, 0.1738], ["N", "2i", 0.0993, 0.5508, 0.2818], ["N", "2i", 0.2155, 0.6607, 0.8144], ["N", "2i", 0.2567, 0.5185, 0.6139], ["F", "2i", 0.1748, 0.87, 0.5896], ["F", "2i", 0.1281, 0.996, 0.371], ["F", "2i", 0.1828, 0.9952, 0.7883]], "relaxed_in": "r²SCAN+rVV10", "starting_structure": "a measured one from the Crystallography Open Database"}, "ground_state": {"method": "r²SCAN+rVV10", "program": "dft", "energy_above_hull_meV_per_atom": 228, "band_gap_eV": 3.62, "magnetic_order": "none"}, "notes_on_the_results": {"notes": ["With 2% less and more volume (steps of 0.02 in ln V), and the shape and atoms relaxed, the pressure changes by +0.27 and −0.23 GPa, which is a bulk modulus of 12.5 GPa. Each 1% of volume changes a by 0.39%, b by 0.43% and c by 0.30%, and the angles too.", "The r²SCAN+rVV10 gap changes by −34 meV when squeezed and by +33 meV when stretched, so dE/d ln V is 1.69 eV and dE/dP is −135.3 meV per GPa.", "The least direct gap changes by −35 meV when squeezed and by +34 meV when stretched, so its dE/d ln V is 1.71 eV and its dE/dP is −137.0 meV per GPa.", "The remaining notes are on the crystal's structure and ground state.", "Its volume ends 6% smaller than in the measured structure from which it began. The calculation leaves out thermal and zero-point expansion."]}, "run_times": {"this_property": ["r²SCAN+rVV10 relaxation in a fixed cell, 11 runs (54 atoms, 84 k-points): from 37 s (1 step) to 3.2 min (10 steps) on 16 vCPUs (Intel Xeon), summing to 20 min.", "r²SCAN+rVV10 single point with band energies, 3 runs (54 atoms, 20 k-points, bands at 48 k-points): 28 to 30 s each on 16 vCPUs (Intel Xeon), summing to 88 s.", "Together these used 5.6 vCPU-hours."]}}